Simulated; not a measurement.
{"formula": "W6Fe7", "space_group": "R-3m", "property": "plasma frequency and Fermi velocity", "method": {"name": "r²SCAN", "program": "The DFT code and BoltzTraP2 26.3.1", "known_error": "In our tests on 28 metals, its plasma frequencies missed the measured ones by 13% in the median and were mostly too high, most of all in the magnets Fe and FeSn, at 1.7 and 2.6 times the measured."}, "notes": ["BoltzTraP2 interpolated the bands from 4743 irreducible k-points. The sums over the Fermi surface are at 300 K, without spin–orbit coupling. The plasma frequency is Drude's, unscreened. All electrons are taken to have one mean free path λ, which isn't calculated. Correlations that make electrons heavier are left out.", "These are the figures of the magnetic order that is given, and can change much with that order.", "The remaining notes are on the crystal's structure and ground state.", "r²SCAN puts the magnetic metals Cr, Fe and Co too low in energy beside many of their compounds, so one that has been made can seem unstable, most of all where that element is among its competing phases.", "r²SCAN can give a metal moments that are too large, or that the real one lacks, and can choose the wrong order."], "values": {"plasma_frequency_eV": 1.93, "rms_fermi_velocity_1e5_m_per_s": 1.42, "resistivity_times_mean_free_path_1e-16_ohm_m2": 20.9, "lowest_plasma_frequency_eV": 1.92, "highest_plasma_frequency_eV": 1.93, "resistivity_times_mean_free_path_along_best_axis_1e-16_ohm_m2": 20.5, "resistivity_times_mean_free_path_along_worst_axis_1e-16_ohm_m2": 21.7}, "structure": {"cell": {"a": 4.777, "c": 26.122}, "sites": [["W", "6c", 0, 0, 0.1679], ["W", "6c", 0, 0, 0.3487], ["W", "6c", 0, 0, 0.4521], ["Fe", "3a", 0, 0, 0], ["Fe", "18h", 0.1656, 0.8344, 0.7429]], "relaxed_in": "r²SCAN", "starting_structure": "a calculated one from the Materials Project"}, "ground_state": {"method": "r²SCAN", "program": "dft", "energy_above_hull_meV_per_atom": 129, "magnetic_order": "antiferromagnetic"}, "notes_on_the_results": {"notes": ["The plasma frequency is 1.93 eV in the ab plane and 1.92 along c, with a root mean square of 1.93. On their own k-mesh, these sums have 0.93 states per eV and atom at the Fermi level.", "The resistivity times λ is 20.5 × 10⁻¹⁶ Ω m² in the ab plane and 21.7 along c, with a harmonic mean of 20.9."]}, "run_times": {"this_property": ["r²SCAN single point with band energies, 40 runs (26 atoms, 289 k-points, spin-polarised): from 23 s (bands at 30 k-points) to 3.3 min (bands at 250 k-points) on 16 vCPUs (AMD EPYC), summing to 59 min.", "BoltzTraP2, band interpolation and Boltzmann transport, 5 runs (26 atoms): from 6 s (30 bands, 30 irreducible k-points) to 21 s (32 bands, 1,456 irreducible k-points) on 4 vCPUs, summing to 47 s.", "BoltzTraP2, band interpolation and Boltzmann transport (26 atoms, 32 bands, 4,743 irreducible k-points): 2.3 min on 32 vCPUs (AMD EPYC).", "Together these used 17 vCPU-hours."]}}